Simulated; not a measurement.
{"formula": "Y2AgZn3Ga4", "space_group": "P-4m2", "property": "optical response and colour of a metal", "method": {"name": "r²SCAN", "program": "dft", "known_error": "In our tests on 21 metals, its reflectance near 633 nm missed the measured one by 4 percentage points in the median, but by 19 to 28 in copper, TiN and AuAl₂, and in an earlier test by 38 in VN."}, "notes": ["The spectrum is that of independent particles, without local fields or spin–orbit coupling. The free electrons' damping isn't calculated, but taken as 0.1 eV. The transitions between bands are smeared by 0.1 eV, and their lifetimes, which would smooth peaks and dips, are left out.", "A reflectance is a flat surface's at normal incidence, and the colour is that of its mirror reflection in daylight. They and ε are means over polarisations. The film is free-standing and has that mean ε, and the sunlight is AM1.5G. The sphere is far smaller than the wavelength, and a value for a range is a mean over photon energy.", "The lowest plasmon is taken as the first energy at which ε₁ rises through zero with an ε₂ under 2, or under 5 if that zero is sharp. The strongest peak of energy loss can lie far higher. Over 8 eV ε₁ often grazes zero, so the plasmon can be many eV wide, and another zero could have counted. Its energy hasn't been tested against measurement."], "structure": {"cell": {"a": 4.127, "c": 10.766}, "sites": [["Y", "2g", 0, 0.5, 0.2531], ["Ag", "1a", 0, 0, 0], ["Zn", "1b", 0.5, 0.5, 0], ["Zn", "2g", 0, 0.5, 0.6372], ["Ga", "1c", 0.5, 0.5, 0.5], ["Ga", "1d", 0, 0, 0.5], ["Ga", "2g", 0, 0.5, 0.8586]], "relaxed_in": "r²SCAN", "starting_structure": "a calculated one from the Alexandria database"}, "values": {"unscreened_plasma_energy_of_free_electrons_eV": 5.0, "least_unscreened_plasma_energy_over_polarisations_eV": 4.76, "polarisation_of_plasmon_and_onset": "none, as they are those of the mean ε", "lowest_plasmon_eV": 13.58, "interband_onset_eV": null, "reflectance_percent": {"450 nm": 55, "550 nm": 57, "633 nm": 58, "650 nm": 59}, "permittivity_at_633_nm": {"ε1": -3.2, "ε2": 23}, "interband_ε2": {"0.5 eV": 47, "0.75 eV": 42, "1 eV": 32, "1.25 eV": 23, "1.5 eV": 29, "2 eV": 22, "3 eV": 16, "5 eV": 7.6}, "plasmonic_quality_−ε1/ε2_at_633_nm": 0.14, "colour_CIELAB": {"L*": 80, "a*": 0, "b*": 2, "C*": 2}, "sunlight_absorbed_by_an_opaque_piece_percent": 38, "daylight_through_a_10_nm_film_percent": 21, "width_of_hyperbolic_range_eV": 0.0, "absorption_of_a_small_sphere_in_water_um2_per_um3": {"400 to 700 nm": 14, "700 to 1350 nm": 5.1}, "mean_interband_ε2_from_800_to_2500_nm": 33}, "ground_state": {"method": "r²SCAN", "program": "dft", "energy_above_hull_meV_per_atom": 42, "magnetic_order": "none"}, "notes_on_the_results": {"notes": ["The free electrons' plasma energy is 5.00 eV (5.1 across c and 4.8 along c). The mean ε₁ first rises through zero at 1.33 eV, but with an ε₂ of 25 that is too damped to count as a plasmon. The lowest zero that is sharp, or has little loss, is the plasmon at 13.58 eV.", "The mean ε₂ of the transitions between bands is already over 1 at 0.3 eV, the lowest energy that is looked at, so no onset is given. A clear window, in which it stays under 1 just above the plasmon, is looked for only where the plasmon lies under 5 eV.", "At 633 nm, depending on the polarisation, it reflects 60% across c and 54% along c, a contrast of 6 points.", "The absorption of a small sphere of it in water has no strong, clear peak between 0.5 and 5 eV, but rises to 65 μm² per μm³ by 5 eV. The sphere's plasmon needs ε₁ near −3.5 and a small ε₂.", "From 1.26 eV to 1.56 eV, ε₁ is negative for one polarisation and positive for another. But to count as hyperbolic it has to be larger in size than ε₂ in both, and no such range is 0.05 eV wide. Within that stretch it comes nearest at 1.40 eV, where ε is 5.4 + 30i across c and −5.3 + 21i along c."]}, "run_times": {"this_property": ["r²SCAN single point with independent-particle optics (10 atoms, 324 k-points, 162-point k-mesh for the optics, 130 bands, k·p interpolation between the k-points): 1.9 min on 4 vCPUs (AMD EPYC)."]}}